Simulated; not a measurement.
{"series": "Al on Cd's site in different crystals", "what_changes": "the host, in order of its band gap", "about": "These values are gathered from the members' own records, and the series may have further members that aren't given here. A pair of members is compared in the methods that have both. The methods disagree on it if two put it in opposite orders, each by more than any stated margin, and it's otherwise too close to tell if one is within that margin. Signs are counted likewise. A percentage is null where the mean size is within the margin. Agreement between methods doesn't show that they're right.", "quantities": [{"quantity": "the donor level, at which it stops being positive, in eV below the conduction-band bottom", "methods_and_checks": ["Each member is one guest atom in a supercell at one k-point, corrected for the cell's size, and usually by a larger cell in r²SCAN, which in narrow gaps has four. With VASP its structures were searched for in PBEsol and relaxed in r²SCAN, with rVV10 where that is named. The hybrids HSE06 and DD-RSH-CAM, in our DFT code, start mainly from those and from each other's, and r²SCAN's levels are set against HSE06's band edges, so the three aren't independent. Spin–orbit coupling is left out. Where an element has several sites, members may be on different ones. A value that isn't settled is left out, and the members' own records have further doubts. On 104 measured levels r²SCAN was 14% of the gap off on average, which passed our mark. It missed on 3d metals on a site and in Ge. On 105 measured levels HSE06 was 13% of the gap off on average, which passed our mark. It missed on 3d metals on a site, on interstitials and in Ge. On 98 measured levels DD-RSH-CAM was 16% of the gap off on average, which passed our mark. It missed on 3d metals on a site, on interstitials, in Ge, on single acceptors, on interstitial hydrogen and on 3d metals. The tests of the method as it's run here weren't blind: the calculation, and our rules for which values count, were refined after results on those cases had been seen, though nothing was fitted to them. In earlier blind tests against measurement, all three passed our mark on hydrogen and missed it on single donors, and r²SCAN passed it on 3d metals and missed it on single acceptors. A level in the gap is never negative, so the tally of signs says nothing here."], "members": [{"member": "CdSe (P6_3mc)", "note": "A hydrogen-like model gives it in each method.", "r²SCAN+rVV10": 0.02, "HSE06": 0.02, "DD-RSH-CAM": 0.02}, {"member": "CdTe (F-43m)", "note": "A hydrogen-like model gives it in each method.", "r²SCAN+rVV10": 0.01, "HSE06": 0.01, "DD-RSH-CAM": 0.01}, {"member": "CdS (F-43m)", "note": "A hydrogen-like model gives it in each method.", "r²SCAN": 0.03, "HSE06": 0.03, "DD-RSH-CAM": 0.03}, {"member": "CdS (P6_3mc)", "note": "A hydrogen-like model gives it in each method.", "r²SCAN+rVV10": 0.03, "HSE06": 0.03, "DD-RSH-CAM": 0.03}, {"member": "Mg3CdTe4 (P-43m)", "note": "It is (+1/−1) in HSE06 and DD-RSH-CAM. It isn't settled in r²SCAN+rVV10.", "HSE06": 0.17, "DD-RSH-CAM": 0.42}], "agreement": {"margin": 0.05, "all methods": {"on_each_member's_sign": {"agree": 1, "disagree": 0, "too_close_to_tell": 4}, "on_each_pair's_order": {"agree": 4, "disagree": 0, "too_close_to_tell": 6}}, "DD-RSH-CAM against HSE06": {"on_each_member's_sign": {"agree": 1, "disagree": 0, "too_close_to_tell": 4}, "on_each_pair's_order": {"agree": 4, "disagree": 0, "too_close_to_tell": 6}, "mean_difference": 0.05, "mean_absolute_difference_as_percent_of_the_mean_size": 96.2, "mean_absolute_difference_in_changes_between_members_as_percent_of_their_mean_size": 151.5}, "r²SCAN+rVV10 against HSE06": {"on_each_member's_sign": {"agree": 0, "disagree": 0, "too_close_to_tell": 3}, "on_each_pair's_order": {"agree": 0, "disagree": 0, "too_close_to_tell": 3}, "mean_difference": 0.0, "mean_absolute_difference_as_percent_of_the_mean_size": null, "mean_absolute_difference_in_changes_between_members_as_percent_of_their_mean_size": null}}}, {"quantity": "formation energy from the elements at 0 K, with the Fermi level in mid-gap, in eV", "methods_and_checks": ["The guest comes from its element at 0 K, and any atom that it replaces returns to its own, so no compound limits their chemical potentials. The Fermi level is in the middle of HSE06's gap, and each method has its own lowest charge there. The elements have r²SCAN's structures and magnetic orders in each method, but for weak moments and moves worth under 0.05 eV, and any change that r²SCAN found in a larger supercell is added in each. Unless it's noted otherwise, the r²SCAN and rev-vdW-DF2 values are VASP's, shifted by our DFT code's difference from it on single points in r²SCAN. The HSE06 value comes from the same code and supercells as its levels, with no dispersion forces. The rev-vdW-DF2 value comes from single points in VASP on r²SCAN's structures and spins, at each charge within 0.5 eV of the lowest in r²SCAN. HSE06's and rev-vdW-DF2's formation energies haven't been checked against measurements."], "members": [{"member": "CdSe (P6_3mc)", "r²SCAN+rVV10": -1.0, "HSE06": -1.06, "rev-vdW-DF2": -1.14}, {"member": "CdTe (F-43m)", "r²SCAN+rVV10": -0.07, "HSE06": -0.09, "rev-vdW-DF2": -0.2}, {"member": "CdS (F-43m)", "r²SCAN": -1.56, "HSE06": -1.58, "rev-vdW-DF2": -1.62}, {"member": "CdS (P6_3mc)", "r²SCAN+rVV10": -1.53, "HSE06": -1.58, "rev-vdW-DF2": -1.62}, {"member": "Mg3CdTe4 (P-43m)", "r²SCAN+rVV10": 0.12, "HSE06": 0.14, "rev-vdW-DF2": -0.01}], "agreement": {"margin": 0.1, "all methods": {"on_each_member's_sign": {"agree": 3, "disagree": 0, "too_close_to_tell": 2}, "on_each_pair's_order": {"agree": 9, "disagree": 0, "too_close_to_tell": 1}}, "rev-vdW-DF2 against HSE06": {"on_each_member's_sign": {"agree": 3, "disagree": 0, "too_close_to_tell": 2}, "on_each_pair's_order": {"agree": 9, "disagree": 0, "too_close_to_tell": 1}, "mean_difference": -0.084, "mean_absolute_difference_as_percent_of_the_mean_size": 9.4, "mean_absolute_difference_in_changes_between_members_as_percent_of_their_mean_size": 5.9}, "r²SCAN+rVV10 against HSE06": {"on_each_member's_sign": {"agree": 3, "disagree": 0, "too_close_to_tell": 1}, "on_each_pair's_order": {"agree": 6, "disagree": 0}, "mean_difference": 0.0275, "mean_absolute_difference_as_percent_of_the_mean_size": 5.2, "mean_absolute_difference_in_changes_between_members_as_percent_of_their_mean_size": 4.4}}}]}